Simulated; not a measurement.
{"formula": "Cu2InAlS4", "space_group": "I-42m", "property": "point defect", "of": {"defect": "Mg on Cu's site"}, "method": {"name": "r²SCAN supercell at one k-point, searched from several starting structures in PBEsol, corrected for its size, and set against HSE06's band edges", "program": "VASP 6.6.1, with our DFT code for the band edges and the permittivity, and pydefect 0.10.1 for the correction", "known_error": "Twenty donors' levels were 0.15 eV from measured ones on average, but the seven deeper than 0.1 eV were 0.4 off and the worst 1.4; formation energies were 0.5 eV off for Schottky and Frenkel pairs, nearly all in halides, and a like calculation of neutral oxygen vacancies was 0.8 eV off."}, "notes": ["Charges from +1 to −1 were calculated, in a supercell of 48 atoms whose images lie 10.1 Å apart. There, at one mean-value k-point, away from Γ, VASP relaxed seven defect structures with PBEsol, and then, with r²SCAN, the best at each charge that the defect held. A relaxation stops, often at its first step in the second functional, once it is predicted to gain under 4 meV more in the first or 8 meV in the second, and that gain is counted. One that runs out of steps may have up to 50 meV left. The size correction (after Kumagai and Oba) uses a static permittivity of 8.7 to 9.8 by axis.", "Only the nearest neighbours are listed, so longer bonds may be left out.", "The remaining notes are on the crystal's structure and ground state.", "r²SCAN puts Cu's and Ag's filled d levels too high, so such a compound's gap is typically 0.6 to 1.1 eV too narrow, and can close."], "caution": "Some of these results are doubtful; see the notes after them.", "values": {"host_band_gap_eV": 1.76, "stable_charges": [1, 0], "transition_levels": [{"charges": "+1/0", "above_valence_band_eV": 1.73, "below_conduction_band_eV": 0.03, "kind": "shallow donor"}], "formation_energy_with_fermi_level_at_valence_band_top_eV": {"+1": -0.53, "0": 1.19}, "formation_energy_with_fermi_level_in_mid_gap_eV": 0.35, "growth_for_these_energies": {"favours_the_defect": "most", "chemical_potentials_from_elements_at_0_K_eV": {"Mg": -2.2, "Cu": 0.0}, "in_equilibrium_with": ["elemental Cu", "solid CuAlS₂ from the Materials Project", "solid MgIn₂S₄ from the Materials Project"]}}, "structure": {"cell": {"a": 5.416, "c": 10.739}, "sites": [["Cu", "4d", 0, 0.5, 0.25], ["In", "2a", 0, 0, 0], ["Al", "2b", 0, 0, 0.5], ["S", "8i", 0.2325, 0.2325, 0.3689]], "relaxed_in": "r²SCAN", "starting_structure": "a calculated one from the Alexandria database"}, "ground_state": {"method": "r²SCAN", "program": "our DFT code", "energy_above_hull_meV_per_atom": 4, "magnetic_order": "none"}, "notes_on_the_results": {"notes": ["Aligned by the mean electrostatic potential, HSE06's valence-band top lies 0.76 eV below r²SCAN's, and its conduction-band bottom 0.09 eV above r²SCAN's, whose gap is 0.91 eV with the supercell's settings. Unless it is said below, a deep level stays put while those edges move, so its depth changes by that edge's shift.", "The level (+1/0) is shallow: no deeper state of its electron was found by a search that began in PBEsol, and a hydrogen-like model with a calculated band mass of 0.22 free-electron masses binds it by roughly 0.033 eV.", "At a charge of +1, it has 4 S at 2.41 Å, where Cu had 4 S at 2.31 Å.", "These energies put the crystal 4 meV per atom above its competing phases of other formulas, which is within the functional's error, so it is taken as level with them, which narrows the chemical potentials' range or fixes them.", "At a charge of −1 the extra electrons spread widely from each of the search's usual starting structures that settled in PBEsol, whose conduction band lies too low. So two distorted starting structures were relaxed again at a k-point where that band lies 0.28 eV higher. The lowest structure that kept those electrons localised was relaxed in r²SCAN at the usual k-point, and kept them there too.", "With the Fermi level at the valence-band top, the formation energy is 3.87 eV at a charge of −1. By these runs that charge is never stable, and in a larger cell the defect may not keep it.", "With the Fermi level less than 0.53 eV above the valence-band top its energy is below zero, so it would form until it had pushed the Fermi level back."]}, "run_times": {"this_property": ["Our DFT code, r²SCAN single point (8 atoms, 75 k-points): 8 s on 4 vCPUs (AMD EPYC).", "Our DFT code, HSE06 single point with band energies (8 atoms, 5×5×5 k-mesh, bands at 1 k-point): 44 s on 16 vCPUs (AMD EPYC).", "Our DFT code, r²SCAN single point with band energies (8 atoms, 147 k-points, bands at 4 k-points): 9 s on 4 vCPUs (AMD EPYC).", "Our DFT code, r²SCAN DFPT Γ-point phonons, permittivity and Born charges with their ground state (8 atoms, 147 k-points, 9×9×9 k-mesh for the density and further k-points of its own for the field's response): 49 s on 16 vCPUs (AMD EPYC).", "pydefect, finite-size charge corrections, 13 runs: 2 to 3 s each on 4 vCPUs, summing to 31 s.", "Its runs, timed or not, include those on the perfect crystal, and any on an element, but not those behind its hull of competing phases."]}}